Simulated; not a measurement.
{"formula": "SrCaAu2Sb2", "space_group": "P-3m1", "property": "Bader charges", "method": {"name": "r²SCAN+rVV10, with Bader's analysis of the density", "program": "our DFT code", "known_error": "In our tests on over 100 crystals, our DFT code's and VASP's mean charges of an element differed by 0.01 e in the median, and by about 0.3 e at most, in perchlorates, where our DFT code's match a calculation with all the electrons."}, "notes": ["A Bader charge is not an oxidation state: in a salt it's usually smaller, and in an alloy it also counts how the atoms share the space.", "Our own script averages the atoms' charges, and gives any maximum of the density on a bond between two like atoms of a non-metal or metalloid to those atoms.", "Electrons between the atoms, as in an electride, count as an atom's unless the density has a maximum there.", "The values leave out spin–orbit coupling."], "values": {"mean_charges_e": {"Sr": 1.45, "Ca": 1.47, "Au": -0.91, "Sb": -0.54}, "mean_basin_volumes_Å3": {"Sr": 19.7, "Ca": 14.3, "Au": 29.3, "Sb": 32.7}}, "structure": {"cell": {"a": 4.665, "c": 8.383}, "sites": [["Sr", "1a", 0, 0, 0], ["Ca", "1b", 0, 0, 0.5], ["Au", "2d", "1/3", "2/3", 0.2746], ["Sb", "2d", "1/3", "2/3", 0.7451]], "relaxed_in": "r²SCAN+rVV10", "starting_structure": "a calculated one from the Open Quantum Materials Database"}, "ground_state": {"method": "r²SCAN+rVV10", "program": "our DFT code", "energy_above_hull_meV_per_atom": 2, "magnetic_order": "none"}, "run_times": {"this_property": ["Our DFT code, r²SCAN+rVV10 single point with Bader charges (6 atoms, 648 k-points): 16 s on 4 vCPUs (AMD EPYC)."]}}